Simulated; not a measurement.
{"formula": "Sr2CrSbO6", "space_group": "Fm-3m", "property": "magnetocrystalline anisotropy and orbital moments", "method": {"name": "r²SCAN with spin–orbit coupling, in the projected form, by second variation", "program": "dft", "known_error": "On insulators with first-row d³ or high-spin d⁵ ions in our tests, it missed the measured anisotropy by up to 0.35 meV per magnetic atom. On eight of those in the DFT code, second variation missed by up to 0.13 meV, which was half of that crystal's measured value, and gave the wrong sign for one with a tiny anisotropy. r²SCAN has no unique form for spins that can tilt. On 60 random magnets with small cells, in the DFT code but with older PAW data and coarser k-meshes, the spin–orbit part in its multicollinear form, which we trust less, differed from the projected form's by a median of 21%, and had the other sign for 6. In the projected form, second variation came within 10% of self-consistent runs for 56 of the 58 of those that had both."}, "notes": ["These values belong to the calculated collinear order, which may well not be the real one, and another order would have others.", "Spin–orbit coupling is added to the collinear state by second variation. In r²SCAN the spin moments within atomic spheres are Cr ±2.39 μB. This calculation leaves out the U, so its moments and gap differ from the ground state's. Without spin–orbit coupling, and on a rough k-mesh, the gap is about 1.5 eV.", "The anisotropy is for 0 K, and includes the dipolar energy. We haven't tested the orbital moments against measurements.", "The remaining notes are on the crystal's structure and ground state.", "In our tests on oxides, the gap in r²SCAN with a U missed measured ones by 0.5 eV on average, and was about as often too wide as too narrow.", "r²SCAN+U can choose the wrong magnetic order, or give one to a crystal that really has none."], "caution": "Some of these results are doubtful; see the notes after them.", "values": {"anisotropy_constant_MJ_per_m3": -0.012, "anisotropy_energy_meV_per_magnetic_atom": -0.0091, "easy_plane_at_right_angles_to": "c", "direction_is_clear_of_the_known_error": false, "orbital_moments_μB": {"spins along c": {"Cr": -0.03}, "spins along a": {"Cr": -0.03}}}, "structure": {"cell": {"a": 7.888}, "sites": [["Sr", "8c", 0.25, 0.25, 0.25], ["Cr", "4a", 0, 0, 0], ["Sb", "4b", 0.5, 0.5, 0.5], ["O", "24e", 0.2512, 0, 0]], "relaxed_in": "r²SCAN+U (U = 1 eV on Cr)", "starting_structure": "a calculated one from the Materials Project"}, "ground_state": {"method": "r²SCAN+U", "program": "dft", "energy_above_hull_meV_per_atom": 8, "magnetic_order": "antiferromagnetic"}, "notes_on_the_results": {"notes": ["In the calculated order, spins are opposed in 2/3 of the Cr–Cr pairs at 5.58 Å and in none at 7.89 Å. The real crystal's pattern can be another.", "The spins come out lying in the plane at right angles to c. Along c they cost 0.0091 meV per magnetic atom more, so K = −0.0119 MJ/m³, to within about 0.0001 from the k-points and their smearing. K is less than semilocal functionals usually miss by in an insulator, so which direction is easier isn't settled. The order has less symmetry than the crystal, and this is for the domain whose spins are reversed by the shortest step along [011] and kept by that along [110].", "In meV per magnetic atom, the energy along a less that along c is made of +0.0037 from spin–orbit coupling in second variation and −0.0128 from the dipolar fields between the atoms (without a sample's shape). Half the change in each element's spin–orbit energy is Sr +0.0000, Cr +0.0062, Sb −0.0020, O −0.0004. That splits what two elements cause together equally between them, and would add up to the first part if second order were exact.", "Orbital moments are means over a site's atoms, projected on orthogonalised (Löwdin) atomic orbitals, in second variation, and positive where parallel to the atom's spin.", "The dipolar part is summed over the spin density of the run without spin–orbit coupling. It leaves out each atom's field on itself, taking an atom to be all the points that lie nearest to it.", "In its projected form, r²SCAN sees the spin density only along the direction that is being tested, so a tilt of the spins away from that direction has no exchange field.", "The finest k-mesh has 256 points, with a smearing of 0.05 eV. The directions are compared by their free energies at that smearing. The PAW data and the cutoff, of 594 eV, are the defaults of the DFT code.", "The remaining notes are on the crystal's structure and ground state.", "The crystal lies 8 meV per atom above another structure of this formula, one from the Materials Project in space group C2/m.", "In rougher runs, whose k-points may differ, another magnetic order lies only 1.3 meV per Cr above the one that is given, and has a gap in r²SCAN+U that is about 0.3 eV wider."]}, "run_times": {"this_property": ["r²SCAN single point (20 atoms, 32 k-points, spin-polarised): 14 s on 4 vCPUs (Intel Xeon).", "NumPy and SciPy, dipolar sum over the spin density: 9 s on 4 vCPUs (Intel Xeon).", "r²SCAN single point with force-theorem magnetic anisotropy, continued from the converged state, 2 runs (20 atoms, 32 k-points, spin-polarised): 42 s and 1.8 min (256-point k-mesh for the non-self-consistent bands) on 4 vCPUs (Intel Xeon).", "Together these used 11 vCPU-minutes."]}}